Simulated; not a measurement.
{"formula": "BaPd3As", "space_group": "P4/nmm", "property": "Bader charges", "method": {"name": "r²SCAN, with Bader's analysis of the density", "program": "our DFT code", "known_error": "In our tests on over 100 crystals, our DFT code's and VASP's mean charges of an element differed by 0.01 e in the median, and by about 0.3 e at most, in perchlorates, where our DFT code's match a calculation with all the electrons."}, "notes": ["Sites are numbered by element in the order of the structure's list, and are given only where an element's atoms differ by 0.05 e or more.", "A Bader charge is not an oxidation state: in a salt it's usually smaller, and in an alloy it also counts how the atoms share the space.", "Our own script averages the atoms' charges, and gives any maximum of the density on a bond between two like atoms of a non-metal or metalloid to those atoms.", "Electrons between the atoms, as in an electride, count as an atom's unless the density has a maximum there."], "structure": {"origin_choice": 2, "cell": {"a": 6.196, "c": 5.412}, "sites": [["Ba", "2a", 0.75, 0.25, 0], ["Pd", "2c", 0.25, 0.25, 0.172], ["Pd", "4e", 0, 0, 0.5], ["As", "2c", 0.25, 0.25, 0.718]], "relaxed_in": "r²SCAN", "starting_structure": "a calculated one, made by putting other elements into a structure from the Materials Project or the Crystallography Open Database and relaxing it with the learned potential PET-OMat"}, "values": {"mean_charges_e": {"Ba": 1.32, "Pd": -0.33, "As": -0.32}, "charges_of_unlike_sites_e": {"Pd1": -0.42, "Pd2": -0.29}, "mean_basin_volumes_Å3": {"Ba": 23.9, "Pd": 20.4, "As": 18.7}}, "ground_state": {"method": "r²SCAN", "program": "our DFT code", "energy_above_hull_meV_per_atom": 30, "magnetic_order": "none"}, "notes_on_the_results": {"notes": ["The remaining notes are on the crystal's structure and ground state.", "The crystal lies 30 meV per atom above another structure of this formula, one built by analogy with a form of BaPd₃P, in space group I4_1md."]}, "run_times": {"this_property": ["Our DFT code, r²SCAN single point with Bader charges (10 atoms, 432 k-points): 33 s on 4 vCPUs (AMD EPYC)."]}}